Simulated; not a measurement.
{"formula": "Al5C3N", "space_group": "P6_3mc", "property": "point defect", "of": {"defect": "N on C's site", "site": ["C", "2a", 0, 0, 0.0985]}, "method": {"name": "r²SCAN supercell at one k-point, searched from several starting structures in PBEsol, relaxed in VASP, given its energies by single points in our DFT code, corrected for its size, and set against HSE06's band edges", "program": "VASP 6.6.1 for the supercells' structures, with our DFT code for their energies, our DFT code for the band edges and the permittivity, and pydefect 0.10.1 for the correction", "known_error": "This sort of defect wasn't checked systematically, but donors' levels deeper than 0.1 eV were 0.4 eV from measured ones on average, and anion vacancies' 0.6 eV; formation energies were 0.5 eV off for Schottky and Frenkel pairs, nearly all in halides, and a like calculation of neutral oxygen vacancies was 0.8 eV off. All those tests but the oxygen vacancies' had VASP's energies for the supercells, and not our DFT code's. The cells weren't relaxed again in our DFT code, which would usually change the energies only slightly."}, "notes": ["Aligned by the mean electrostatic potential, HSE06's valence-band top lies 0.52 eV below r²SCAN's, and its conduction-band bottom 0.04 eV below r²SCAN's, whose gap is 1.14 eV with the supercell's settings. Unless it is said below, a deep level stays put while those edges move, so its depth changes by that edge's shift.", "Only the nearest neighbours are listed, so longer bonds may be left out.", "The remaining notes are on the crystal's structure and ground state.", "A real form can lie above another if it is made at high pressure or temperature. DFT can also misrank two forms, as r²SCAN puts rutile above anatase, and hcp Co above bcc.", "The gap in r²SCAN is typically 20 to 30% too narrow, by our tests."], "caution": "Some of these results are doubtful; see the notes after them.", "structure": {"cell": {"a": 3.289, "c": 21.682}, "sites": [["Al", "2a", 0, 0, 0], ["Al", "2a", 0, 0, 0.1883], ["Al", "2b", "1/3", "2/3", 0.0846], ["Al", "2b", "1/3", "2/3", 0.3028], ["Al", "2b", "1/3", "2/3", 0.8946], ["C", "2a", 0, 0, 0.0985], ["C", "2a", 0, 0, 0.3455], ["C", "2b", "1/3", "2/3", 0.9817], ["N", "2b", "1/3", "2/3", 0.218]], "relaxed_in": "r²SCAN", "starting_structure": "a measured one from the Crystallography Open Database"}, "values": {"host_band_gap_eV": 1.63, "stable_charges": [1, 0], "further_charges_may_be_stable": true, "transition_levels": [{"charges": "+1/0", "above_valence_band_eV": null, "below_conduction_band_eV": null}], "formation_energy_with_fermi_level_at_valence_band_top_eV": {"+1": -1.14, "0": null}, "formation_energy_with_fermi_level_in_mid_gap_eV": -0.32, "growth_for_these_energies": {"favours_the_defect": "most", "chemical_potentials_from_elements_at_0_K_eV": {"N": -3.26, "C": -0.51}, "in_equilibrium_with": ["the phases into which the crystal would decompose, in its place", "elemental Al", "solid AlN from the Materials Project"]}, "opposite_growth": {"chemical_potentials_from_elements_at_0_K_eV": {"N": -2.88, "C": 0.0}, "in_equilibrium_with": ["the phases into which the crystal would decompose, in its place", "elemental C", "solid Al₄C₃ from the Materials Project"], "adds_to_formation_energy_eV": 0.13}}, "ground_state": {"method": "r²SCAN", "program": "our DFT code", "energy_above_hull_meV_per_atom": 55, "magnetic_order": "none"}, "notes_on_the_results": {"notes": ["Charges from +1 to −1 were calculated, in a supercell of 126 atoms whose images lie 8.7 Å apart. There, at one mean-value k-point, away from Γ, VASP relaxed ten defect structures with PBEsol, and then, with r²SCAN, the best at each charge that the defect held. A relaxation stops, often at its first step in the second functional, once it is predicted to gain under 4 meV more in the first or 8 meV in the second, and that gain is counted. One that runs out of steps may have up to 50 meV left. The size correction (after Kumagai and Oba) uses a static permittivity of 13.8 to 14.4 by axis. Of three sites it is on the one that is lowest at a charge of +1, by 0.03 and 2.32 eV in PBEsol. Its other charges were started only there, and on another site its levels may differ.", "The formation energies and levels are from single points in our DFT code with r²SCAN, at the same k-point, on the structures that VASP relaxed: the perfect cell's and the defect's at a charge of +1. The elements' energies are our DFT code's too, as the chemical potentials are. The structures, the spins, the orbitals that decide which states count and the band masses are VASP's. So are r²SCAN's own gap and band edges above.", "The level (+1/0) isn't settled: at a charge of 0, not every starting structure settled in the search for a distortion that traps its electron. It isn't known whether the defect can turn negative.", "At a charge of +1, it has 4 Al at 1.91 to 1.94 Å, where C had 5 Al at 1.92 to 2.14 Å (of which 1 Al is now 2.42 Å away).", "These energies put the crystal 55 meV per atom above its competing phases of other formulas, so it is taken as level with them, which narrows the chemical potentials' range or fixes them.", "At a charge of −1 the extra electrons spread widely from each of the search's usual starting structures that settled in PBEsol, whose conduction band lies too low. So four distorted starting structures were relaxed again at a k-point where that band lies 0.91 eV higher. None gave a settled structure with those electrons localised in the gap. A DX centre isn't ruled out.", "These further numbers aren't settled. With a calculated band mass of 0.36 free-electron masses, a hydrogen-like model would bind the electron at a charge of 0 by roughly 0.025 eV.", "These numbers aren't settled, and are only for information. With the Fermi level at the valence-band top, the formation energy came out at 0.47 eV or less at a charge of 0. A bound isn't a run's energy, but that of the next charge with a weakly bound carrier added.", "N₂ is taken as no richer than at 1000 K and 1 bar, and all else is at 0 K. With the Fermi level less than 1.14 eV above the valence-band top its energy is below zero, so it would form until it had pushed the Fermi level back. No growth is in equilibrium with so unstable a crystal. Its own atoms' chemical potentials are on average 0.05 eV higher than those that are used, and one element's may be several times that, which would shift the formation energies, but not the levels.", "The remaining notes are on the crystal's structure and ground state.", "Another structure of this formula, one from the Materials Project in space group P6_3/mmc, lies 9 meV per atom below the crystal."]}, "run_times": {"this_property": ["Our DFT code, r²SCAN single point, 3 runs: from 10 s (18 atoms, 98 k-points) to 49 s (126 atoms, 1 k-point) on 4 vCPUs, summing to 88 s.", "Our DFT code, HSE06 single point (18 atoms, 128 k-points): 36 s on 16 vCPUs (AMD EPYC).", "Our DFT code, r²SCAN single point with band energies (18 atoms, 162 k-points, bands at 4 k-points): 32 s on 4 vCPUs (Intel Xeon).", "Our DFT code, r²SCAN DFPT Γ-point phonons, permittivity and Born charges with their ground state (18 atoms, 128 k-points, further k-points of its own for the field's response): 39 s on 16 vCPUs (AMD EPYC).", "pydefect, finite-size charge corrections, 9 runs: 2 to 3 s each on 4 vCPUs (AMD EPYC), summing to 25 s.", "Its runs, timed or not, include those on the perfect crystal, and any on an element, but not those behind its hull of competing phases."]}}